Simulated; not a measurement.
{"formula": "Ba4As2O", "space_group": "I4mm", "property": "band gap under pressure", "method": {"name": "r²SCAN+rVV10, from cells of slightly less and more volume with the shape and atoms relaxed, at 0 K", "program": "dft", "known_error": "In our tests of r²SCAN on nine mostly stiff crystals without moments, the gap's dE/d ln V was on average 1.0 eV from the measured one and its dE/dP 7 meV per GPa, though a soft crystal's error per GPa can be many times that."}, "caution": "The crystal's structure or ground state is in some doubt; see the notes after the results.", "values": {"gap_slope_with_pressure_meV_per_GPa": -41.3, "gap_slope_with_log_volume_eV": 1.74, "least_direct_gap_slope_with_log_volume_eV": 1.74, "hydrostatic_bulk_modulus_GPa": 42.0}, "structure": {"cell": {"a": 5.103, "c": 17.462}, "sites": [["Ba", "2a", 0, 0, 0], ["Ba", "2a", 0, 0, 0.354], ["Ba", "4b", 0, 0.5, 0.1724], ["As", "2a", 0, 0, 0.5366], ["As", "2a", 0, 0, 0.8075], ["O", "2a", 0, 0, 0.1531]], "relaxed_in": "r²SCAN+rVV10", "starting_structure": "a guess, made by putting other elements into another crystal's structure, and relaxing or resizing it with learned potentials"}, "ground_state": {"method": "r²SCAN+rVV10", "program": "dft", "energy_above_hull_meV_per_atom": 0, "band_gap_eV": 0.93, "magnetic_order": "none"}, "notes_on_the_results": {"notes": ["With 2% less and more volume (steps of 0.02 in ln V), and the shape and atoms relaxed, the pressure changes by +0.88 and −0.80 GPa, which is a bulk modulus of 42.0 GPa. Each 1% of volume changes a by 0.32% and c by 0.36%.", "The r²SCAN+rVV10 gap changes by −36 meV when squeezed and by +34 meV when stretched, so dE/d ln V is 1.74 eV and dE/dP is −41.3 meV per GPa.", "The gap stays direct, so the least direct gap has nearly the same slope.", "The remaining notes are on the crystal's structure and ground state.", "At its size, the gap in r²SCAN+rVV10 is typically 20 to 40% too narrow, by our tests, and can be under half the real one."]}, "run_times": {"this_property": ["r²SCAN+rVV10 relaxation in a fixed cell, 5 runs (7 atoms, 200 k-points): from 10 s (3 steps) to 19 s (4 steps) on 16 vCPUs (AMD EPYC), summing to 65 s.", "r²SCAN+rVV10 single point with band energies, 3 runs (7 atoms, 100 k-points): from 16 s (bands at 29 k-points) to 18 s (bands at 17 k-points) on 4 vCPUs (AMD EPYC), summing to 51 s.", "Together these used 21 vCPU-minutes."]}}